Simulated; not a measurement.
{"formula": "Sc4GeP2", "space_group": "Cmcm", "property": "relaxed structure and formation energy", "method": {"name": "r²SCAN", "program": "dft", "known_error": "On compounds other than oxides and halides in our tests, it missed measured formation enthalpies by 0.06 eV per atom and volumes by 1.6% on average. Its competing phases and elements may have used any of our builds. Put on one zero, their energies agreed within 0.13 meV per atom in nine of ten, but about one magnetic run in fifty ended in another state."}, "notes": ["The hull is built from a list of measured and predicted phases of these elements, in the same method. Most of those were relaxed by a learned potential and then loosely by DFT, which in a few left the potential's cell as it was.", "In our tests the cohesive energies of 22 transition metals missed by 0.4 eV per atom on average, and a compound carries its elements' errors in proportion.", "The states at the Fermi level are averaged over about 0.1 eV.", "A label such as Sc1 counts that element's sites, in the structure's order.", "Our list of phases has no other structure of this formula, so none was compared."], "caution": "Some of these results are doubtful; see the notes after them.", "values": {"formation_energy_eV_per_atom": -1.273, "energy_above_hull_meV_per_atom": 61, "cohesive_energy_eV_per_atom": 5.1, "band_gap_eV": 0.0, "states_at_fermi_level_per_eV_per_atom": 0.41, "unenhanced_sommerfeld_coefficient_mJ_per_K2_per_mol_of_atoms": 0.98, "density_g_per_cm3": 3.65, "volume_Å3_per_atom": 20.41, "magnetic_order": "antiferromagnetic", "kind_of_order_is_decided_in_this_method": true, "net_moment_μB_per_formula_unit": 0.0, "dimensions_of_bonding": 3, "is_polar": false, "nearest_neighbours_Å": {"Sc–P": 2.56, "Sc–Ge": 2.7}, "neighbours": {"Sc1": "4 P at 2.62 Å, 2 Ge at 3.38 Å and 12 Sc at 3.62 to 3.79 Å", "Sc2": "2 P at 2.56 Å, 2 Ge at 2.70 Å and 12 Sc at 3.67 to 3.79 Å", "Sc3": "3 P (1 at 2.56 and 2 at 2.62 Å), 2 Ge at 2.86 Å and 11 Sc (1 at 3.17 and 10 at 3.59 to 3.79 Å)", "Ge": "8 Sc (2 at 2.70, 4 at 2.86 and 2 at 3.38 Å)", "P": "6 Sc (2 at 2.56 and 4 at 2.62 Å) [PSc₆ octahedron]"}, "shortest_distances_of_other_pairs_Å": {"Ge–Ge": 3.79}, "lowest_mixture_of_other_formulas": [{"formula": "Sc5Ge3", "space_group": "P6_3/mcm", "share_of_atoms": 0.381, "formation_energy_eV_per_atom": -0.919, "structure_is_from": "the Materials Project"}, {"formula": "ScP", "space_group": "Fm-3m", "share_of_atoms": 0.381, "formation_energy_eV_per_atom": -1.693, "structure_is_from": "the Materials Project"}, {"formula": "Sc3P2", "space_group": "Pnma", "share_of_atoms": 0.238, "formation_energy_eV_per_atom": -1.425, "structure_is_from": "the Materials Project"}], "energy_above_that_mixture_meV_per_atom": 61}, "structure": {"cell": {"a": 3.789, "b": 12.19, "c": 12.37}, "sites": [["Sc", "4a", 0, 0, 0], ["Sc", "4c", 0, 0.4549, 0.25], ["Sc", "8f", 0, 0.2701, 0.6218], ["Ge", "4c", 0, 0.1125, 0.25], ["P", "8f", 0, 0.3655, 0.0625]], "relaxed_in": "r²SCAN", "before_relaxation": {"source": "a calculated one from the Alexandria database", "space_group": "Cmcm", "cell": {"a": 3.752, "b": 12.212, "c": 12.469}, "sites": [["Sc", "4a", 0, 0, 0], ["Sc", "4c", 0, 0.4485, 0.25], ["Sc", "8f", 0, 0.2697, 0.6209], ["Ge", "4c", 0, 0.1115, 0.25], ["P", "8f", 0, 0.3652, 0.0613]]}}, "notes_on_the_results": {"notes": ["DFT reaches this structure both by itself and after a learned potential has taken the relaxation's first steps. No distortion of lower symmetry was looked for, except any that an order of spins or orbitals brings, so the crystal may be unstable against one.", "Through its 4 P, Sc1 shares edges with 4 Sc, and corners with 12 Sc (Sc–P–Sc 90 to 179°). Through its 2 P, Sc2 shares corners with 10 Sc (Sc–P–Sc 90 to 178°). Through its 3 P, Sc3 shares edges with 3 Sc, and corners with 9 Sc (Sc–P–Sc 91 to 179°). That count leaves out Ge.", "The formation energy is relative to hcp Sc (ferromagnetic in r²SCAN, unlike the real metal; the moments lower that metal by about 40 meV per Sc atom), diamond Ge and black P (measured enthalpies usually start from red P or else from white P, which lies higher).", "Only some starts reach its moments, and DFT often gives such a metal moments that the real one lacks, so this one's may not be real."]}, "run_times": {"relaxation_and_ground_state": ["The learned potential PET-MAD, first guess at the structure, which DFT may not use (14 atoms): 12 s on 4 vCPUs (AMD EPYC).", "r²SCAN single point, 8 runs (14 atoms): from 14 s (108 k-points, light settings) to 53 s (108 k-points, spin-polarised, light settings) on 4 vCPUs (AMD EPYC), summing to 3.6 min.", "r²SCAN single point, 7 runs: from 13 s (14 atoms, 324 k-points) to 69 s (28 atoms, 162 k-points, spin-polarised) on 16 vCPUs (AMD EPYC), summing to 3.0 min.", "r²SCAN relaxation, 3 runs (14 atoms): from 13 s (180 k-points, 5 steps) to 26 s (180 k-points, spin-polarised, 5 steps) on 16 vCPUs (AMD EPYC), summing to 62 s.", "r²SCAN single point with band energies (28 atoms, 162 k-points, bands at 94 k-points, spin-polarised): 2.5 min on 16 vCPUs (AMD EPYC).", "Together these used 2.0 vCPU-hours."]}}